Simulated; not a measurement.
{"formula": "Sr2CaMgSe4", "space_group": "P2/m", "property": "phonon spectrum", "method": {"name": "harmonic phonons by finite displacements in r²SCAN+rVV10", "program": "The DFT code for the forces and phonopy 4.13 for the interpolation, with our own scripts for the force constants and sums", "known_error": "In our tests of r²SCAN on insulators without moments, the highest optical frequency at Γ, without any longitudinal shift, was typically 1.3% from the measured one (91 crystals) and the entropy at 298 K 1.2% (62), with nine in ten within about 6 and 4%, but one soft polar mode was 30% too low."}, "notes": ["The force constants are from frozen waves at 8 distinct wavevectors, on a superlattice that is at least 8 Å across.", "The LO–TO splitting is from Born charges and ε∞ found by perturbation theory with r²SCAN.", "The optical frequencies at Γ are without the shift of the longitudinal modes.", "On a superlattice under 10 Å across the displacements may be off by 5% or more, since it has few of the long waves on which they rest.", "The sums over the modes are given whether or not the crystal survives to each temperature, and leave out anharmonicity and thermal expansion.", "An instability between the calculated wavevectors could be missed, as could a weak one to a uniform strain.", "The Debye temperature is that of a Debye spectrum with the same mean frequency, and can lie far from the usual one, which rests on the sound waves.", "The dispersion's lines are in the reciprocal axes of the conventional cell, and run from Γ up to the wave that doubles the primitive cell. A point with * is interpolated, which is least sure for the lowest branches, and can make a real mode imaginary. At ζ = 0 the longitudinal modes have their shift for that direction. On a superlattice under 10 Å across, a low mode with * can be off by half or more, as one was in our test of HfVGe.", "Wavevectors q are in the reciprocal axes of the conventional cell.", "The remaining notes are on the crystal's structure and ground state.", "The gap in r²SCAN+rVV10 is typically 20 to 30% too narrow, by our tests."], "values": {"has_imaginary_modes": false, "highest_frequency_cm-1": 272, "optical_frequencies_at_gamma_cm-1": [72, 75, 98, 99, 108, 112, 122, 132, 134, 136, 137, 137, 139, 146, 152, 169, 176, 193, 193, 233, 240], "highest_longitudinal_frequency_at_gamma_cm-1": 272, "frequencies_at_zone_boundary_cm-1": {"q = (0, 0, 1/2)": [54, 62, 70, 71, 94, 96, 100, 102, 106, 118, 122, 126, 126, 132, 134, 153, 158, 165, 167, 190, 190, 209, 247, 249], "q = (1/2, 0, 1/2)": [55, 56, 59, 59, 83, 89, 99, 108, 119, 129, 133, 135, 137, 138, 139, 140, 154, 168, 175, 193, 199, 210, 211, 220], "q = (1/2, 0, 0)": [55, 59, 77, 78, 81, 94, 99, 106, 110, 110, 120, 126, 132, 136, 136, 153, 158, 162, 171, 182, 191, 211, 219, 271], "q = (0, 1/2, 1/2)": [67, 82, 91, 99, 106, 106, 108, 114, 120, 127, 133, 133, 136, 138, 144, 153, 157, 164, 168, 174, 180, 195, 219, 224], "q = (1/2, 1/2, 0)": [68, 84, 88, 95, 99, 108, 112, 119, 127, 127, 130, 131, 136, 137, 145, 154, 157, 161, 168, 181, 194, 196, 207, 217], "q = (1/2, 1/2, 1/2)": [70, 73, 75, 79, 95, 100, 105, 113, 124, 132, 134, 135, 136, 137, 141, 144, 148, 150, 169, 187, 187, 200, 233, 236], "q = (0, 1/2, 0)": [81, 85, 86, 97, 100, 101, 108, 115, 124, 137, 138, 139, 142, 144, 147, 149, 150, 153, 155, 179, 200, 202, 203, 219]}, "dispersion_cm-1": {"(ζ, 0, 0)": {"ζ = 0": [0, 0, 0, 73, 75, 98, 99, 108, 112, 122, 134, 135, 136, 137, 139, 143, 152, 165, 169, 192, 193, 201, 233, 272], "ζ = 1/8*": [17, 18, 28, 75, 76, 97, 97, 110, 114, 118, 126, 135, 137, 139, 144, 145, 150, 165, 166, 191, 193, 203, 231, 272], "ζ = 1/4*": [34, 35, 54, 75, 84, 93, 93, 110, 115, 116, 120, 135, 135, 138, 144, 149, 151, 161, 167, 189, 192, 207, 227, 271], "ζ = 3/8*": [49, 50, 75, 79, 85, 87, 93, 109, 109, 118, 124, 126, 133, 136, 138, 152, 156, 161, 169, 185, 191, 210, 222, 271], "ζ = 1/2": [55, 59, 77, 78, 81, 94, 99, 106, 110, 110, 120, 126, 132, 136, 136, 153, 158, 162, 171, 182, 191, 211, 219, 271]}, "(0, ζ, 0)": {"ζ = 0": [0, 0, 0, 72, 75, 98, 99, 108, 112, 121, 132, 136, 136, 137, 137, 146, 152, 168, 169, 176, 193, 233, 240, 254], "ζ = 1/8*": [26, 31, 46, 75, 86, 100, 102, 106, 117, 118, 126, 131, 134, 142, 146, 148, 149, 167, 173, 174, 191, 226, 234, 251], "ζ = 1/4*": [50, 58, 83, 83, 99, 100, 106, 111, 115, 122, 130, 132, 134, 139, 144, 151, 154, 166, 169, 184, 185, 211, 219, 243], "ζ = 3/8*": [69, 76, 89, 100, 101, 102, 104, 118, 121, 125, 135, 135, 140, 145, 147, 151, 152, 156, 166, 174, 196, 203, 205, 230], "ζ = 1/2": [81, 85, 86, 97, 100, 101, 108, 115, 124, 137, 138, 139, 142, 144, 147, 149, 150, 153, 155, 179, 200, 202, 203, 219]}, "(0, 0, ζ)": {"ζ = 0": [0, 0, 0, 72, 75, 98, 99, 108, 112, 123, 133, 134, 136, 137, 139, 142, 152, 163, 169, 182, 193, 232, 235, 259], "ζ = 1/8*": [17, 18, 27, 75, 75, 97, 97, 109, 114, 123, 125, 131, 134, 137, 145, 147, 150, 163, 167, 182, 193, 232, 235, 258], "ζ = 1/4*": [34, 35, 54, 75, 81, 94, 96, 110, 115, 119, 122, 126, 133, 136, 142, 152, 154, 161, 167, 183, 192, 225, 238, 256], "ζ = 3/8*": [47, 51, 73, 78, 78, 93, 100, 105, 110, 121, 123, 124, 130, 133, 134, 154, 157, 163, 168, 186, 191, 216, 243, 252], "ζ = 1/2": [54, 62, 70, 71, 94, 96, 100, 102, 106, 118, 122, 126, 126, 132, 134, 153, 158, 165, 167, 190, 190, 209, 247, 249]}}, "density_of_states": {"bin_width_cm-1": 20, "percent_of_modes": [0, 1, 2, 9, 12, 14, 19, 16, 9, 7, 6, 4, 1, 0]}, "mean_frequency_cm-1": 137, "mean_frequency_by_element_cm-1": {"Sr": 123, "Ca": 185, "Mg": 157, "Se": 127}, "debye_temperature_of_the_mean_frequency_K": 262, "widest_gap_cm-1": 0, "zero_point_energy_meV_per_atom": 25.4, "vibrational_free_energy_meV_per_atom": {"50 K": 25, "100 K": 20, "200 K": -2, "298 K": -36, "600 K": -182, "1000 K": -437}, "vibrational_entropy_J_per_K_mol_atoms": {"50 K": 4.1, "100 K": 13.6, "200 K": 28.1, "298 K": 37.5, "600 K": 54.5, "1000 K": 67.2}, "isochoric_heat_capacity_J_per_K_mol_atoms": {"50 K": 9.0, "100 K": 18.1, "200 K": 22.9, "298 K": 24.0, "600 K": 24.7, "1000 K": 24.9}, "isochoric_specific_heat_at_298_K_J_per_g_K": 0.345, "mean_on_site_force_constant_N_per_m": {"Sr": 87, "Ca": 86, "Mg": 38, "Se": 82}, "rms_displacement_along_one_axis_at_298_K_Å": {"Sr": 0.095, "Ca": 0.095, "Mg": 0.128, "Se": 0.094}, "rms_displacement_along_one_axis_at_0_K_Å": {"Sr": 0.043, "Ca": 0.051, "Mg": 0.069, "Se": 0.044}, "rms_displacement_by_axis_at_298_K_Å": {"Sr": {"a": 0.098, "b": 0.093, "c": 0.094}, "Ca": {"a": 0.093, "b": 0.094, "c": 0.098}, "Mg": {"a": 0.126, "b": 0.131, "c": 0.13}, "Se": {"a": 0.094, "b": 0.095, "c": 0.095}}}, "structure": {"cell": {"a": 7.32, "b": 4.219, "c": 7.316, "beta": 109.53}, "sites": [["Sr", "1a", 0, 0, 0], ["Sr", "1f", 0, 0.5, 0.5], ["Ca", "1e", 0.5, 0.5, 0], ["Mg", "1g", 0.5, 0, 0.5], ["Se", "2m", 0.2692, 0, 0.7489], ["Se", "2n", 0.2759, 0.5, 0.2671]], "relaxed_in": "r²SCAN+rVV10", "starting_structure": "a calculated one from the Alexandria database"}, "ground_state": {"method": "r²SCAN+rVV10", "program": "dft", "energy_above_hull_meV_per_atom": 49, "magnetic_order": "none"}, "notes_on_the_results": {"notes": ["The zone's boundary is listed only where a wave doubles the cell. The softest mode there has 57% of its kinetic energy on Se and 40% on Sr, and moves the atoms mostly along b. Sr moves furthest.", "The spectrum has no gap wider than 6 cm⁻¹."]}, "run_times": {"this_property": ["r²SCAN+rVV10 single point, 25 runs (8 atoms, 96 k-points): 10 to 26 s each on 4 vCPUs (AMD EPYC), summing to 7.3 min.", "r²SCAN+rVV10 single point, 53 runs (16 atoms, 48 k-points): 11 to 25 s each on 16 vCPUs (AMD EPYC), summing to 14 min.", "r²SCAN DFPT permittivity and Born charges with their ground state (8 atoms, 80 k-points, further k-points of its own for the field's response): 40 s on 16 vCPUs (AMD EPYC).", "phonopy, phonon spectrum and thermal properties from given force constants (8 atoms): 2 s on 4 vCPUs (Intel Xeon).", "phonopy, phonon density of states from given force constants (8 atoms): 2 s on 4 vCPUs (Intel Xeon).", "phonopy, phonon dispersion from given force constants (8 atoms): 2 s on 4 vCPUs (Intel Xeon).", "Together these used 4.4 vCPU-hours."]}}